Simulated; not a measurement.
{"formula": "Ba4BiPO", "space_group": "I4mm", "property": "second-order optical susceptibility", "method": {"name": "r²SCAN perturbation theory to third order, for the electrons at low frequency with the ions held, on the structure from r²SCAN+rVV10", "program": "The DFT code, with our own scripts for the figures over directions", "known_error": "In our tests on CdTe, ZnGeP₂, GaAs and ZnO, whose gaps in r²SCAN are under 1.5 eV, the largest entries were 1.2, 1.2, 1.35 and 3.2 times those measured with infrared light (ZnO's by Zu et al., arXiv:2304.14532), and a smaller entry was far rougher."}, "notes": ["The response has local fields but no excitons, and keeps r²SCAN's own gap, which is about 0.9 eV on its k-mesh, though a mesh can miss the band edges.", "d is half of χ⁽²⁾, in Voigt's notation with x, y and z along a, b and c. Symmetry, and Kleinman's at low frequency, gives the entries that aren't listed, and all change sign in the inverted crystal.", "A powder's d is Kurtz and Perry's root mean square over orientations, which ignores phase matching. The largest d is a size, without its sign.", "If spin–orbit coupling, which this response leaves out, makes the real gap narrower than r²SCAN's is without it, the electrons' response is probably larger, and if it closes or inverts the gap these values don't hold.", "Where a cation has a lone pair, as Pb, Bi and Sn can, r²SCAN can greatly overstate the polar distortion, as it did in PbTiO₃ and Sn₂P₂S₆.", "The tests that give the known error had no compound of Bi.", "The remaining notes are on the crystal's structure and ground state.", "The ground state's two gaps alone don't show whether spin–orbit coupling has inverted the bands.", "Without spin–orbit coupling, the gap in r²SCAN+rVV10 of a compound of Pb, Bi or Po can be far wider than the real one, as it is in PbTe and Bi₂Te₃.", "With spin–orbit coupling a gap in r²SCAN+rVV10 is usually too narrow, unless the bands are inverted, so it needn't be nearer the real one than the gap without."], "values": {"powder_d_pm_per_V": 18.3, "largest_d_with_pump_and_harmonic_polarised_alike_pm_per_V": 38.8, "light_polarised_for_that_d": "along c", "d_pm_per_V": {"d33": 38.8, "d31": -14.5}, "refractive_indices_for_light_polarised": {"across c": 2.862, "along c": 2.774}, "miller_ratio_pm_per_V": 0.053}, "structure": {"cell": {"a": 5.148, "c": 18.263}, "sites": [["Ba", "2a", 0, 0, 0], ["Ba", "2a", 0, 0, 0.3603], ["Ba", "4b", 0, 0.5, 0.1601], ["Bi", "2a", 0, 0, 0.8055], ["P", "2a", 0, 0, 0.536], ["O", "2a", 0, 0, 0.1389]], "relaxed_in": "r²SCAN+rVV10", "starting_structure": "a calculated one from the Open Quantum Materials Database"}, "ground_state": {"method": "r²SCAN+rVV10", "program": "dft", "energy_above_hull_meV_per_atom": 2, "magnetic_order": "none"}, "notes_on_the_results": {"notes": ["Miller's ratio is the powder's d over the cube of the mean linear susceptibility. The run bounds its own numerical error at 0.04 pm/V in an entry of d."]}, "run_times": {"this_property": ["r²SCAN DFPT Raman tensors and χ⁽²⁾ with their ground state (7 atoms, 5×5×5 k-mesh, 12×12×12 k-mesh for the density and further k-points of its own for the field's response): 4.0 min on 16 vCPUs (AMD EPYC)."]}}